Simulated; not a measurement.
{"formula": "BaPt2Zn3", "space_group": "P6/mmm", "property": "relaxed structure and formation energy", "method": {"name": "r²SCAN", "program": "our DFT code", "known_error": "On alloys and other crystals with few anions or none in our tests, it missed measured formation enthalpies by 0.05 eV per atom and volumes by 1.5% on average. Its competing phases and elements may have used any of our builds. Put on one zero, their energies agreed within 0.13 meV per atom in nine of ten, but about one magnetic run in fifty ended in another state."}, "notes": ["A learned potential took the relaxation's first steps, and DFT finished it. No distortion of lower symmetry was looked for, except any that an order of spins or orbitals brings, so the crystal may be unstable against one.", "The values with spin–orbit coupling rest on a further run, with no atom moved. All the others leave it out. In our tests on six compounds, our DFT code and VASP differed by 0.01 eV per atom on average in the coupling's effect on the formation energy.", "The hull is built from a list of measured and predicted phases of these elements, in the same method. Most of those were relaxed by a learned potential and then loosely by DFT, which in a few left the potential's cell as it was.", "In our tests the cohesive energies of 22 transition metals missed by 0.4 eV per atom on average, and a compound carries its elements' errors in proportion.", "The states at the Fermi level are averaged over about 0.1 eV.", "The formation energy is relative to bcc Ba, fcc Pt and hcp Zn."], "values": {"formation_energy_eV_per_atom": -0.598, "energy_above_hull_meV_per_atom": 66, "cohesive_energy_eV_per_atom": 3.57, "band_gap_eV": 0.0, "states_at_fermi_level_per_eV_per_atom": 0.33, "unenhanced_sommerfeld_coefficient_mJ_per_K2_per_mol_of_atoms": 0.78, "density_g_per_cm3": 10.24, "volume_Å3_per_atom": 19.56, "magnetic_order": "none", "formation_energy_with_spin_orbit_eV_per_atom": -0.573, "band_gap_with_spin_orbit_eV": 0.0, "states_at_fermi_level_with_spin_orbit_per_eV_per_atom": 0.33, "dimensions_of_bonding": 3, "is_polar": false, "nearest_neighbours_Å": {"Pt–Zn": 2.6, "Ba–Pt": 3.38}, "neighbours": {"Ba": "6 Pt at 3.38 Å, 12 Zn at 3.53 Å and 2 Ba at 3.95 Å", "Pt": "6 Zn at 2.60 Å, 3 Pt at 3.38 Å and 3 Ba at 3.38 Å", "Zn": "4 Pt at 2.60 Å, 4 Zn at 2.93 Å and 4 Ba at 3.53 Å"}, "lowest_mixture_of_other_formulas": [{"formula": "BaPt2Zn4", "space_group": "P4_2/mnm", "share_of_atoms": 0.7, "formation_energy_eV_per_atom": -0.591, "structure_is_by_analogy": true}, {"formula": "BaPt3Zn2", "space_group": "P6/mmm", "share_of_atoms": 0.2, "formation_energy_eV_per_atom": -0.799, "structure_is_from": "Alexandria"}, {"formula": "BaPtZn", "space_group": "P6_3/mmc", "share_of_atoms": 0.1, "formation_energy_eV_per_atom": -0.738, "structure_is_from": "OQMD"}], "energy_above_that_mixture_meV_per_atom": 49}, "structure": {"cell": {"a": 5.854, "c": 3.953}, "sites": [["Ba", "1a", 0, 0, 0], ["Pt", "2c", "1/3", "2/3", 0], ["Zn", "3g", 0.5, 0, 0.5]], "relaxed_in": "r²SCAN", "before_relaxation": {"source": "a calculated one from the Alexandria database", "space_group": "P6/mmm", "cell": {"a": 5.891, "c": 4.028}, "sites": [["Ba", "1a", 0, 0, 0], ["Pt", "2c", "1/3", "2/3", 0], ["Zn", "3g", 0.5, 0, 0.5]]}}, "notes_on_the_results": {"notes": ["The crystal lies 66 meV per atom above another structure of this formula, one from our own calculations in space group Pnma. That structure has a formation energy of −0.665 eV per atom and 19.8 Å³ per atom, and is listed with 24 atoms in its primitive cell. On its own mesh of k-points, that structure's gap is zero in r²SCAN.", "No lower state came from starting with parallel or opposed spins."]}, "run_times": {"relaxation_and_ground_state": ["The learned potential PET-MAD, first guess at the structure, which DFT may not use (6 atoms): 8 s on 4 vCPUs (Intel Xeon).", "Our DFT code, r²SCAN single point, 11 runs: from 11 s (6 atoms, 324 k-points, light settings) to 33 s (12 atoms, 162 k-points, spin-polarised, light settings) on 4 vCPUs (Intel Xeon), summing to 3.2 min.", "Our DFT code, r²SCAN single point (12 atoms, 180 k-points, spin-polarised, light settings): 10 s on 16 vCPUs (Intel Xeon).", "Our DFT code, r²SCAN relaxation (6 atoms, 490 k-points, 5 steps): 22 s on 4 vCPUs (Intel Xeon).", "Our DFT code, r²SCAN relaxation (6 atoms, 1,053 k-points, 5 steps): 13 s on 16 vCPUs (Intel Xeon).", "Our DFT code, r²SCAN single point with band energies (6 atoms, 490 k-points, bands at 168 k-points): 21 s on 4 vCPUs (Intel Xeon).", "Our DFT code, r²SCAN single point with density of states (6 atoms, 200 k-points, 1,600-point k-mesh for the density of states): 15 s on 4 vCPUs (Intel Xeon).", "Our DFT code, r²SCAN+SOC single point with density of states (6 atoms, 200 k-points, 1,600-point k-mesh for the density of states): 10 s on 16 vCPUs (AMD EPYC).", "Together these used 26 vCPU-minutes."]}}